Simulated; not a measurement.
{"formula": "Li2Mg3Cl8", "space_group": "C2/m", "property": "spin–orbit splittings at the band edges", "method": {"name": "r²SCAN with spin–orbit coupling", "program": "dft", "known_error": "In our tests on 11 semiconductors with no atom heavier than tellurium, r²SCAN's split-off energies were typically 5% under the measured ones (in Carrier and Wei, arXiv:cond-mat/0403409), while its gaps are usually too narrow, and its spin splittings have had only one test against measurement (Sakano et al., arXiv:1205.3005)."}, "notes": ["The bands, and so the gap, were made self-consistent with spin–orbit coupling, with no atom moved.", "The crystal has an inversion, which with time reversal keeps every level twofold, so no band's spins are split.", "Coordinates of k are in the reciprocal axes of the conventional cell.", "The remaining notes are on the crystal's structure and ground state.", "The gap of a halide in r²SCAN is typically 25 to 35% too narrow, by our tests."], "structure": {"cell": {"a": 12.055, "b": 7.237, "c": 6.348, "beta": 95.58}, "sites": [["Li", "4i", 0.2871, 0, 0.9385], ["Mg", "2a", 0, 0, 0], ["Mg", "4h", 0, 0.2553, 0.5], ["Cl", "4i", 0.1111, 0, 0.3482], ["Cl", "4i", 0.3841, 0, 0.6302], ["Cl", "8j", 0.123, 0.2361, 0.8504]], "relaxed_in": "r²SCAN", "starting_structure": "a calculated one from the Alexandria database"}, "values": {"r²SCAN_gap_without_the_coupling_eV": 6.3, "r²SCAN_gap_with_the_coupling_eV": 6.29, "valence_top_at": "near k = (0, 0.22, 0)", "conduction_bottom_at": "Γ", "valence_spin_splitting_meV": 0, "valence_spin_splitting_coefficient_α_eV_Å": 0, "conduction_spin_splitting_meV": 0, "conduction_spin_splitting_coefficient_α_eV_Å": 0}, "ground_state": {"method": "r²SCAN", "program": "dft", "energy_above_hull_meV_per_atom": 14, "magnetic_order": "none"}, "notes_on_the_results": {"notes": ["Without the coupling, neither edge is a threefold level that lies clear of the other bands, so no split-off energy is given."]}, "run_times": {"this_property": ["r²SCAN+SOC single point with band energies (13 atoms, 32 k-points, with a search for the band edges over many further k-points): 10 s on 16 vCPUs (AMD EPYC)."]}}